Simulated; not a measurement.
{"formula": "Sc4Ru2ZnSn", "space_group": "R-3m", "property": "relaxed structure and formation energy", "method": {"name": "r²SCAN", "program": "dft", "known_error": "On alloys and other crystals with few anions or none in our tests, it missed measured formation enthalpies by 0.05 eV per atom and volumes by 1.5% on average. Its competing phases and elements may have used any of our builds. Put on one zero, their energies agreed within 0.13 meV per atom in nine of ten, but about one magnetic run in fifty ended in another state."}, "notes": ["A learned potential took the relaxation's first steps, and DFT finished it. No distortion of lower symmetry was looked for, except any that an order of spins or orbitals brings, so the crystal may be unstable against one.", "The values with spin–orbit coupling rest on a further run, with no atom moved. All the others leave it out.", "The hull is built from a list of measured and predicted phases of these elements, in the same method. Most of those were relaxed by a learned potential and then loosely by DFT, which in a few left the potential's cell as it was.", "In our tests the cohesive energies of 22 transition metals missed by 0.4 eV per atom on average, and a compound carries its elements' errors in proportion.", "The states at the Fermi level are averaged over about 0.1 eV.", "A label such as Sc1 counts that element's sites, in the structure's order.", "Our list of phases has no other structure of this formula, so none was compared.", "r²SCAN puts grey tin, the reference for Sn, about 0.1 eV per atom too far below white tin, the metal (against the real difference in Mehl et al., arXiv:2010.07168). So a metal's formation energy can be about 0.1 eV too high for each Sn atom, as our fit to measured intermetallics also finds, with a wide scatter. That changes its energy above the hull only where elemental Sn is a competing phase."], "values": {"formation_energy_eV_per_atom": -0.554, "energy_above_hull_meV_per_atom": 67, "cohesive_energy_eV_per_atom": 4.73, "band_gap_eV": 0.0, "states_at_fermi_level_per_eV_per_atom": 0.45, "unenhanced_sommerfeld_coefficient_mJ_per_K2_per_mol_of_atoms": 1.06, "density_g_per_cm3": 6.49, "volume_Å3_per_atom": 18.12, "magnetic_order": "none", "formation_energy_with_spin_orbit_eV_per_atom": -0.553, "band_gap_with_spin_orbit_eV": 0.0, "states_at_fermi_level_with_spin_orbit_per_eV_per_atom": 0.45, "dimensions_of_bonding": 3, "is_polar": false, "nearest_neighbours_Å": {"Sc–Zn": 2.76, "Sc–Ru": 2.79, "Sc–Sn": 2.9}, "neighbours": {"Sc1": "1 Zn at 2.76 Å, 4 Ru (3 at 2.82 and 1 at 2.99 Å), 3 Sn at 2.90 Å and 6 Sc (3 at 3.29 and 3 at 3.45 Å)", "Sc2": "4 Ru (1 at 2.79 and 3 at 2.90 Å), 3 Zn at 2.83 Å, 1 Sn at 2.97 Å and 6 Sc (3 at 3.20 and 3 at 3.29 Å)", "Ru": "8 Sc at 2.79 to 2.99 Å, 3 Sn at 3.30 Å and 3 Zn at 3.31 Å", "Zn": "8 Sc (2 at 2.76 and 6 at 2.83 Å) and 6 Ru at 3.31 Å", "Sn": "8 Sc (6 at 2.90 and 2 at 2.97 Å) and 6 Ru at 3.30 Å"}, "lowest_mixture_of_other_formulas": [{"formula": "Sc6Ru5Sn", "space_group": "Immm", "share_of_atoms": 0.441, "formation_energy_eV_per_atom": -0.632, "structure_is_from": "Alexandria"}, {"formula": "Sc5Sn3", "space_group": "P6_3/mcm", "share_of_atoms": 0.235, "formation_energy_eV_per_atom": -0.753, "structure_is_from": "the Materials Project"}, {"formula": "Sc2RuZn", "space_group": "P4/mmm", "share_of_atoms": 0.186, "formation_energy_eV_per_atom": -0.561, "structure_is_by_analogy": true}, {"formula": "Sc2RuZn4", "space_group": "P4/nmm", "share_of_atoms": 0.137, "formation_energy_eV_per_atom": -0.442, "structure_is_by_analogy": true}], "energy_above_that_mixture_meV_per_atom": 67}, "structure": {"cell": {"a": 4.669, "c": 23.026}, "sites": [["Sc", "6c", 0, 0, 0.1198], ["Sc", "6c", 0, 0, 0.3708], ["Ru", "6c", 0, 0, 0.2496], ["Zn", "3a", 0, 0, 0], ["Sn", "3b", 0, 0, 0.5]], "relaxed_in": "r²SCAN", "before_relaxation": {"source": "a calculated one from the Alexandria database", "space_group": "R-3m", "cell": {"a": 4.691, "c": 23.155}, "sites": [["Sc", "6c", 0, 0, 0.1199], ["Sc", "6c", 0, 0, 0.371], ["Ru", "6c", 0, 0, 0.2497], ["Zn", "3a", 0, 0, 0], ["Sn", "3b", 0, 0, 0.5]]}}, "notes_on_the_results": {"notes": ["The formation energy is relative to hcp Sc (ferromagnetic in r²SCAN, unlike the real metal; the moments lower that metal by about 40 meV per Sc atom), hcp Ru, hcp Zn and grey Sn.", "No lower state came from starting with parallel or opposed spins."]}, "run_times": {"relaxation_and_ground_state": ["The learned potential PET-MAD, first guess at the structure, which DFT may not use (8 atoms): 15 s on 4 vCPUs (AMD EPYC).", "r²SCAN single point, 9 runs: from 9 s (8 atoms, 256 k-points, light settings) to 28 s (16 atoms, 128 k-points, spin-polarised, light settings) on 4 vCPUs (AMD EPYC), summing to 2.3 min.", "r²SCAN single point, 2 runs (16 atoms, 128 k-points, spin-polarised, light settings): 13 to 18 s each on 16 vCPUs (AMD EPYC).", "r²SCAN relaxation (8 atoms, 256 k-points, 5 steps): 17 s on 4 vCPUs (AMD EPYC).", "r²SCAN single point with band energies (8 atoms, 338 k-points, bands at 154 k-points): 22 s on 4 vCPUs (AMD EPYC).", "r²SCAN single point with density of states (8 atoms, 108 k-points, 864-point k-mesh for the density of states): 16 s on 4 vCPUs (AMD EPYC).", "r²SCAN+SOC single point with density of states (8 atoms, 108 k-points, 864-point k-mesh for the density of states): 17 s on 16 vCPUs (AMD EPYC).", "Together these used 27 vCPU-minutes."]}}